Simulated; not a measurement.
{"formula": "LaNi5P2", "space_group": "Immm", "property": "plasma frequency and Fermi velocity", "method": {"name": "r²SCAN", "program": "The DFT code and BoltzTraP2 26.3.1", "known_error": "In our tests on 28 metals, its plasma frequencies missed the measured ones by 13% in the median and were mostly too high, most of all in the magnets Fe and FeSn, at 1.7 and 2.6 times the measured."}, "notes": ["BoltzTraP2 interpolated the bands from 2178 irreducible k-points. The sums over the Fermi surface are at 300 K, without spin–orbit coupling. The plasma frequency is Drude's, unscreened. All electrons are taken to have one mean free path λ, which isn't calculated. Correlations that make electrons heavier are left out."], "values": {"plasma_frequency_eV": 2.86, "rms_fermi_velocity_1e5_m_per_s": 2.48, "resistivity_times_mean_free_path_1e-16_ohm_m2": 16.6, "lowest_plasma_frequency_eV": 2.51, "highest_plasma_frequency_eV": 3.19, "resistivity_times_mean_free_path_along_best_axis_1e-16_ohm_m2": 13.8, "resistivity_times_mean_free_path_along_worst_axis_1e-16_ohm_m2": 20.4}, "structure": {"cell": {"a": 3.746, "b": 6.393, "c": 9.032}, "sites": [["La", "2a", 0, 0, 0], ["Ni", "2d", 0.5, 0, 0.5], ["Ni", "8l", 0, 0.1874, 0.3415], ["P", "4j", 0.5, 0, 0.262]], "relaxed_in": "r²SCAN", "starting_structure": "a calculated one from the Alexandria database"}, "ground_state": {"method": "r²SCAN", "program": "dft", "energy_above_hull_meV_per_atom": 23, "magnetic_order": "none"}, "notes_on_the_results": {"notes": ["The plasma frequency is 3.19 eV along a, 2.83 along b and 2.51 along c, with a root mean square of 2.86. On their own k-mesh, these sums have 0.69 states per eV and atom at the Fermi level.", "The resistivity times λ is 13.8 × 10⁻¹⁶ Ω m² along a, 17.0 along b and 20.4 along c, with a harmonic mean of 16.6."]}, "run_times": {"this_property": ["r²SCAN single point with band energies (8 atoms, 432 k-points, bands at 120 k-points): 18 s on 4 vCPUs (AMD EPYC).", "r²SCAN single point with band energies, 7 runs (8 atoms, 432 k-points): from 9 s (bands at 335 k-points) to 20 s (bands at 1,089 k-points) on 16 vCPUs (AMD EPYC), summing to 96 s.", "BoltzTraP2, band interpolation and Boltzmann transport, 4 runs (8 atoms): from 5 s (5 bands, 120 irreducible k-points) to 25 s (7 bands, 2,178 irreducible k-points) on 4 vCPUs (AMD EPYC), summing to 42 s.", "Together these used 30 vCPU-minutes."]}}